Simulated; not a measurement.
{"formula": "KLiGa2H8", "space_group": "R-3", "property": "Bader charges", "method": {"name": "r²SCAN, with Bader's analysis of the density", "program": "our DFT code", "known_error": "In our tests on over 100 crystals, our DFT code's and VASP's mean charges of an element differed by 0.01 e in the median, and by about 0.3 e at most, in perchlorates, where our DFT code's match a calculation with all the electrons."}, "notes": ["A Bader charge is not an oxidation state: in a salt it's usually smaller, and in an alloy it also counts how the atoms share the space.", "Our own script averages the atoms' charges, and gives any maximum of the density on a bond between two like atoms of a non-metal or metalloid to those atoms.", "The remaining notes are on the crystal's structure and ground state.", "The gap in r²SCAN is typically 20 to 30% too narrow, by our tests."], "values": {"mean_charges_e": {"K": 0.86, "Li": 0.9, "Ga": 1.08, "H": -0.49}, "mean_basin_volumes_Å3": {"K": 21.7, "Li": 3.9, "Ga": 16.1, "H": 12.1}}, "structure": {"cell": {"a": 4.855, "c": 22.716}, "sites": [["K", "3a", 0, 0, 0], ["Li", "3b", 0, 0, 0.5], ["Ga", "6c", 0, 0, 0.2406], ["H", "6c", 0, 0, 0.3109], ["H", "18f", 0.0136, 0.3645, 0.887]], "relaxed_in": "r²SCAN", "starting_structure": "a calculated one, made by putting other elements into a structure from the Materials Project or the Crystallography Open Database and relaxing it with the learned potential PET-OMat"}, "ground_state": {"method": "r²SCAN", "program": "our DFT code", "energy_above_hull_meV_per_atom": 11, "magnetic_order": "none"}, "run_times": {"this_property": ["Our DFT code, r²SCAN single point with Bader charges (12 atoms, 256 k-points): 12 s on 4 vCPUs (Intel Xeon)."]}}